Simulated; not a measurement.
{"formula": "VO2", "space_group": "C2/m", "property": "orbital make-up of the electronic states", "method": {"name": "r²SCAN+U (U = 1 eV on V), with Löwdin's projections of the states", "program": "our DFT code", "known_error": "In our tests on eleven compounds of Cr to Ni, VASP's U, which acts on other orbitals than our DFT code's, gave the d states 1 to 9 points more of the valence edge, in one made the lowest empty state another band's, and moved the d states' centre up by up to 0.4 eV and the anion's p down by up to 0.6 in the five where those were compared, while another choice of orbitals often changes a share by 10 to 60% of itself."}, "notes": ["Our DFT code projects the states on free atoms' orbitals, made orthogonal by Löwdin's method, and our own script averages over energy, so counts and shares are approximate.", "A shell's centre is the mean energy of the middle 80% of its filled states, over all its element's atoms, and its marks are the means around their 10% and 90% points. Its count includes its share of the bonds, so a formally empty shell has one too.", "What a shell has below the lowest energy that is counted, as in the 2s bands of N, O and F, is left out, so its count can be short.", "Energies are from the Fermi level, and states are counted down to −12 eV. A shell may have gaps between its marks, so its centre is a mean and needn't be a level. Weight in a distant band can pull a mark far out, and the centre too.", "The U lowers the filled states of the shell that it acts on and raises the empty ones, so these figures depend on its size.", "Densities of states are of both spins, and are converged to about 5%, except beside narrow peaks and in dips. Those at the Fermi level are averaged over about 0.1 eV, so beside a steep edge they take in its tail.", "The rest of the states lies in shells that aren't named, such as most elements' outer s, or in no orbital, as between the atoms. Most metals' empty p shells aren't projected on, so their neighbours' counts and shares take in part of that weight.", "The remaining notes are on the crystal's structure and ground state.", "A real form can lie above another if it is made at high pressure or temperature. DFT can also misrank two forms, as r²SCAN puts rutile above anatase, and hcp Co above bcc.", "r²SCAN+U can choose the wrong magnetic order, or give one to a crystal that really has none.", "A U can give moments to a compound with one d electron that really has none, as it does the metal SrVO₃, and VO₂, whose ions really pair."], "caution": "The crystal's structure or ground state is in some doubt; see the notes after the results.", "structure": {"cell": {"a": 12.033, "b": 3.653, "c": 6.479, "beta": 106.49}, "sites": [["V", "4i", 0.1015, 0, 0.1849], ["V", "4i", 0.1923, 0, 0.767], ["O", "4i", 0.0607, 0, 0.8727], ["O", "4i", 0.1335, 0, 0.5068], ["O", "4i", 0.2695, 0, 0.1585], ["O", "4i", 0.3621, 0, 0.7889]], "relaxed_in": "r²SCAN+U (U = 1 eV on V)", "starting_structure": "a measured one from the Crystallography Open Database"}, "values": {"filled_shells": {"V 3d": {"electrons_per_atom": 3.0, "centre_eV": -4.08, "lower_mark_eV": -6.6, "upper_mark_eV": -0.5}, "O 2p": {"electrons_per_atom": 4.8, "centre_eV": -4.61, "lower_mark_eV": -6.6, "upper_mark_eV": -2.7}}, "states_at_the_fermi_level_per_eV_per_atom": 0.25, "mean_states_per_eV_per_atom_in_ranges_from_the_fermi_level": {"−1.5 to 0 eV": 0.22, "−0.3 to 0 eV": 0.24, "0 to 0.3 eV": 0.17, "0 to 1.5 eV": 0.23}, "shares_at_the_fermi_level_percent": {"V 3d": 78, "O 2p": 20, "the rest": 2}, "states_at_the_fermi_level_per_eV_per_atom_of_its_element": {"V 3d": 0.58, "O 2p": 0.074}}, "ground_state": {"method": "r²SCAN+U", "program": "our DFT code", "energy_above_hull_meV_per_atom": 8, "magnetic_order": "ferromagnetic"}, "notes_on_the_results": {"notes": ["Within 1.5 eV of the Fermi level the density of states, per eV and atom and averaged over about 0.1 eV, is highest (0.70) at −0.80 eV. It stays above half of that from −0.93 to −0.68 eV. Unaveraged, it is under 0.002, as in a gap or a very light band, from about −2.32 to −1.07 eV.", "The remaining notes are on the crystal's structure and ground state.", "The crystal lies 8 meV per atom above another structure of this formula, one from our own calculations in space group P2_1/c.", "The electrons with a U may settle in several states, and this is the lowest that a search found in this cell.", "The crystal comes out as a metal with its U, which suits insulators: a U favours moments, and an order of charges or orbitals that would open a gap can be missed."]}, "run_times": {"this_property": ["Our DFT code, r²SCAN+U single point with density of states (12 atoms, 600 k-points, 3,971-point k-mesh for the density of states, spin-polarised): 1.8 min on 16 vCPUs (AMD EPYC)."]}}